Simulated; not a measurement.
{"formula": "YPd4Au7", "space_group": "P-1", "property": "plasma frequency and Fermi velocity", "method": {"name": "r²SCAN", "program": "The DFT code and BoltzTraP2 26.3.1", "known_error": "In our tests on 28 metals, its plasma frequencies missed the measured ones by 13% in the median and were mostly too high, most of all in the magnets Fe and FeSn, at 1.7 and 2.6 times the measured."}, "notes": ["BoltzTraP2 interpolated the bands from 4371 irreducible k-points. The sums over the Fermi surface are at 300 K, without spin–orbit coupling. The plasma frequency is Drude's, unscreened. All electrons are taken to have one mean free path λ, which isn't calculated. Correlations that make electrons heavier are left out."], "structure": {"cell": {"a": 5.838, "b": 6.41, "c": 6.498, "alpha": 72.51, "beta": 63.87, "gamma": 76.77}, "sites": [["Y", "1a", 0, 0, 0], ["Pd", "2i", 0.1644, 0.6749, 0.3368], ["Pd", "2i", 0.4162, 0.6646, 0.8331], ["Au", "1d", 0.5, 0, 0], ["Au", "2i", 0.0893, 0.3484, 0.1701], ["Au", "2i", 0.2539, 0.0011, 0.4939], ["Au", "2i", 0.3369, 0.3369, 0.6624]], "relaxed_in": "r²SCAN", "starting_structure": "a calculated one from the Alexandria database"}, "values": {"plasma_frequency_eV": 4.59, "rms_fermi_velocity_1e5_m_per_s": 6.54, "resistivity_times_mean_free_path_1e-16_ohm_m2": 16.4, "lowest_plasma_frequency_eV": 4.35, "highest_plasma_frequency_eV": 4.99, "resistivity_times_mean_free_path_along_best_axis_1e-16_ohm_m2": 14.1, "resistivity_times_mean_free_path_along_worst_axis_1e-16_ohm_m2": 18.2}, "ground_state": {"method": "r²SCAN", "program": "dft", "energy_above_hull_meV_per_atom": 33, "magnetic_order": "none"}, "notes_on_the_results": {"notes": ["The plasma frequency is 4.99 eV at 8° from [1−10], 4.40 at 8° from the normal to the ab plane and 4.35 at 4° from [110], with a root mean square of 4.59. On their own k-mesh, these sums have 0.32 states per eV and atom at the Fermi level.", "The resistivity times λ is 14.1 × 10⁻¹⁶ Ω m² at 9° from [1−10], 17.3 at 16° from c and 18.2 at 21° from [110], with a harmonic mean of 16.4."]}, "run_times": {"this_property": ["r²SCAN single point with band energies, 12 runs (12 atoms, 240 k-points): from 24 s (bands at 758 k-points) to 65 s (bands at 320 k-points) on 16 vCPUs, summing to 8.8 min.", "BoltzTraP2, band interpolation and Boltzmann transport, 3 runs (12 atoms): from 6 s (5 bands, 190 irreducible k-points) to 18 s (6 bands, 1,516 irreducible k-points) on 4 vCPUs (AMD EPYC), summing to 34 s.", "BoltzTraP2, band interpolation and Boltzmann transport (12 atoms, 6 bands, 4,371 irreducible k-points): 39 s on 32 vCPUs (AMD EPYC).", "Together these used 2.7 vCPU-hours."]}}